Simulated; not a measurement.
{"formula": "AgCd5Cl12", "space_group": "C2/m", "property": "orbital make-up of the electronic states", "method": {"name": "r²SCAN+rVV10, with Löwdin's projections of the states", "program": "our DFT code", "known_error": "In our tests on 61 crystals, our DFT code and VASP agreed within 0.05 eV on a centre and 1 point on a share nine times in ten, but another choice of orbitals often changes a share by 10 to 60% of itself, and typically moves a centre by 0.1 eV, or by 0.3 for an early metal's d and 0.7 for a metal's p."}, "notes": ["Our DFT code projects the states on free atoms' orbitals, made orthogonal by Löwdin's method, and our own script averages over energy, so counts and shares are approximate.", "A shell's centre is the mean energy of the middle 80% of its filled states, over all its element's atoms, and its marks are the means around their 10% and 90% points. Its count includes its share of the bonds, so a formally empty shell has one too.", "In our tests against measurement (in arXiv:1505.05245 and arXiv:2007.11150), r²SCAN put the d states of Zn and Cd 1.6 to 3.2 eV too high.", "Energies are from the valence-band top, and states are counted down to −12 eV, or −17 for Cd 4d and Cl 3p. A shell may have gaps between its marks, so its centre is a mean and needn't be a level. Weight in a distant band can pull a mark far out, and the centre too.", "The shares of the highest filled and the lowest empty state are means over any states that are degenerate with them. Those within 0.3 eV can differ, since a flatter band nearby can outweigh that state.", "The rest of the states lies in shells that aren't named, such as most elements' outer s, or in no orbital, as between the atoms. Most metals' empty p shells aren't projected on, so their neighbours' counts and shares take in part of that weight.", "The remaining notes are on the crystal's structure and ground state.", "Without a U, the gap in r²SCAN+rVV10 of a compound with moments on an open d shell can be several times too narrow.", "r²SCAN+rVV10 can choose the wrong magnetic order, or give one to a crystal that really has none."], "caution": "The crystal's structure or ground state is in some doubt; see the notes after the results.", "structure": {"cell": {"a": 6.711, "b": 11.319, "c": 11.911, "beta": 102.63}, "sites": [["Ag", "2a", 0, 0, 0], ["Cd", "2d", 0, 0.5, 0.5], ["Cd", "4g", 0, 0.3386, 0], ["Cd", "4h", 0, 0.1666, 0.5], ["Cl", "4i", 0.1211, 0, 0.3766], ["Cl", "4i", 0.3067, 0, 0.8678], ["Cl", "8j", 0.199, 0.1606, 0.1187], ["Cl", "8j", 0.1189, 0.3325, 0.3757]], "relaxed_in": "r²SCAN+rVV10", "starting_structure": "a calculated one from the Alexandria database"}, "values": {"filled_shells": {"Ag 4d": {"electrons_per_atom": 9.5, "centre_eV": -2.98, "lower_mark_eV": -4.3, "upper_mark_eV": -0.9}, "Cd 4d": {"electrons_per_atom": 10.0, "centre_eV": -6.96, "lower_mark_eV": -7.2, "upper_mark_eV": -6.4}, "Cl 3p": {"electrons_per_atom": 5.6, "centre_eV": -2.0, "lower_mark_eV": -4.0, "upper_mark_eV": -0.7}}, "shares_within_0.3_eV_of_the_valence_band_top_percent": {"Cl 3p": 73, "Ag 4d": 25, "the rest": 1}, "shares_within_0.3_eV_of_the_conduction_band_bottom_percent": {"Cl 3p": 62, "Ag 4d": 36, "the rest": 2}, "shares_of_the_highest_filled_state_percent": {"Cl 3p": 72, "Ag 4d": 26, "the rest": 1}, "shares_of_the_lowest_empty_state_percent": {"Cl 3p": 62, "Ag 4d": 36, "the rest": 2}}, "ground_state": {"method": "r²SCAN+rVV10", "program": "our DFT code", "energy_above_hull_meV_per_atom": 12, "magnetic_order": "antiferromagnetic", "kind_of_order_is_decided_in_this_method": false}, "notes_on_the_results": {"notes": ["The remaining notes are on the crystal's structure and ground state.", "The magnetic order is undecided, since the lowest states are too close to rank with confidence."]}, "run_times": {"this_property": ["Our DFT code, r²SCAN+rVV10 single point with density of states (36 atoms, 45 k-points, 225-point k-mesh for the density of states, spin-polarised): 4.3 min on 16 vCPUs (Intel Xeon)."]}}